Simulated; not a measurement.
{"formula": "MoPd2Zn", "space_group": "P4/mmm", "property": "optical response and colour of a metal", "method": {"name": "r²SCAN", "program": "dft", "known_error": "In our tests on 21 metals, its reflectance near 633 nm missed the measured one by 4 percentage points in the median, but by 19 to 28 in copper, TiN and AuAl₂, and in an earlier test by 38 in VN."}, "notes": ["The spectrum is that of independent particles, without local fields or spin–orbit coupling. The free electrons' damping isn't calculated, but taken as 0.1 eV. The transitions between bands are smeared by 0.1 eV, and their lifetimes, which would smooth peaks and dips, are left out.", "A reflectance is a flat surface's at normal incidence, and the colour is that of its mirror reflection in daylight. They and ε are means over polarisations. The film is free-standing and has that mean ε, and the sunlight is AM1.5G. The sphere is far smaller than the wavelength, and a value for a range is a mean over photon energy.", "These are the figures of the magnetic order that is given, and can change much with that order. The plasma energy and colour can be far off if the moments are false.", "The lowest plasmon is taken as the first energy at which ε₁ rises through zero with an ε₂ under 2, or under 5 if that zero is sharp. The strongest peak of energy loss can lie far higher. Over 8 eV ε₁ often grazes zero, so the plasmon can be many eV wide, and another zero could have counted. Its energy hasn't been tested against measurement."], "caution": "The crystal's structure or ground state is in some doubt; see the notes after the results.", "values": {"unscreened_plasma_energy_of_free_electrons_eV": 3.67, "least_unscreened_plasma_energy_over_polarisations_eV": 3.6, "polarisation_of_plasmon_and_onset": "none, as they are those of the mean ε", "lowest_plasmon_eV": 19.39, "interband_onset_eV": null, "reflectance_percent": {"450 nm": 58, "550 nm": 57, "633 nm": 61, "650 nm": 62}, "permittivity_at_633_nm": {"ε1": -3.7, "ε2": 25}, "interband_ε2": {"0.5 eV": 96, "0.75 eV": 97, "1 eV": 52, "1.25 eV": 43, "1.5 eV": 35, "2 eV": 24, "3 eV": 20, "5 eV": 8.3}, "plasmonic_quality_−ε1/ε2_at_633_nm": 0.15, "colour_CIELAB": {"L*": 81, "a*": 2, "b*": 0, "C*": 2}, "sunlight_absorbed_by_an_opaque_piece_percent": 36, "daylight_through_a_10_nm_film_percent": 18, "width_of_hyperbolic_range_eV": 0.0, "absorption_of_a_small_sphere_in_water_um2_per_um3": {"400 to 700 nm": 11, "700 to 1350 nm": 3.8}, "mean_interband_ε2_from_800_to_2500_nm": 64}, "structure": {"cell": {"a": 2.772, "c": 7.522}, "sites": [["Mo", "1a", 0, 0, 0], ["Pd", "2h", 0.5, 0.5, 0.2644], ["Zn", "1b", 0, 0, 0.5]], "relaxed_in": "r²SCAN", "starting_structure": "a calculated one from the Alexandria database"}, "ground_state": {"method": "r²SCAN", "program": "dft", "energy_above_hull_meV_per_atom": 96, "magnetic_order": "antiferromagnetic"}, "notes_on_the_results": {"notes": ["The free electrons' plasma energy is 3.67 eV (3.7 across c and 3.6 along c). The mean ε₁ first rises through zero at 0.35 eV, but with an ε₂ of 127 that is too damped to count as a plasmon. The lowest zero that is sharp, or has little loss, is the plasmon at 19.39 eV.", "Up to 8 eV, the mean ε₂ of the transitions between bands has a local peak of 110 at 0.6 eV. It is already over 1 at 0.3 eV, the lowest energy that is looked at, so no onset is given. A clear window, in which it stays under 1 just above the plasmon, is looked for only where the plasmon lies under 5 eV.", "At 633 nm, by axis, ε is 1.2 + 26i across c and −14 + 23i along c. Depending on the polarisation, it reflects 57% across c and 69% along c, a contrast of 12 points.", "The absorption of a small sphere of it in water has no strong, clear peak between 0.5 and 5 eV, but rises to 61 μm² per μm³ by 5 eV. The sphere's plasmon needs ε₁ near −3.5 and a small ε₂.", "From 1.84 eV to 2.37 eV, ε₁ is negative for one polarisation and positive for another, and that is the widest of several such stretches. But to count as hyperbolic it has to be larger in size than ε₂ in both, and no such range is 0.05 eV wide. Within that stretch it comes nearest at 2.24 eV, where ε is 2.1 + 26i across c and −5.0 + 17i along c.", "The remaining notes are on the crystal's structure and ground state.", "Only some starts reach its moments, and DFT often gives such a metal moments that the real one lacks, so this one's may not be real."]}, "run_times": {"this_property": ["r²SCAN single point with independent-particle optics (8 atoms, 1,728 k-points, 129 bands, k·p interpolation between the k-points, spin-polarised): 1.9 min on 16 vCPUs (AMD EPYC)."]}}